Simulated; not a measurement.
{"formula": "SnH6C2OSF2", "space_group": "P-1", "property": "orbital make-up of the electronic states", "method": {"name": "r²SCAN+rVV10, with Löwdin's projections of the states", "program": "our DFT code", "known_error": "In our tests on 61 crystals, our DFT code and VASP agreed within 0.05 eV on a centre and 1 point on a share nine times in ten, but another choice of orbitals often changes a share by 10 to 60% of itself, and typically moves a centre by 0.1 eV, or by 0.3 for an early metal's d and 0.7 for a metal's p."}, "notes": ["Our DFT code projects the states on free atoms' orbitals, made orthogonal by Löwdin's method, and our own script averages over energy, so counts and shares are approximate.", "A shell's centre is the mean energy of the middle 80% of its filled states, over all its element's atoms, and its marks are the means around their 10% and 90% points. Its count includes its share of the bonds, so a formally empty shell has one too.", "What a shell has below the lowest energy that is counted, as in the 2s bands of N, O and F, is left out, so its count can be short.", "Energies are from the valence-band top, and states are counted down to −12 eV, or −17 for Sn 5s. A shell may have gaps between its marks, so its centre is a mean and needn't be a level. Weight in a distant band can pull a mark far out, and the centre too.", "The shares of the highest filled and the lowest empty state are means over any states that are degenerate with them. Those within 0.3 eV can differ, since a flatter band nearby can outweigh that state.", "The rest of the states lies in shells that aren't named, such as most elements' outer s, or in no orbital, as between the atoms.", "These states are calculated without spin–orbit coupling, which would split Sn 5p.", "The remaining notes are on the crystal's structure and ground state.", "In a crystal of molecules, the gap in r²SCAN+rVV10 was typically 35 to 45% narrower than by G₀W₀ in our tests."], "values": {"filled_shells": {"Sn 5s": {"electrons_per_atom": 1.7, "centre_eV": -3.19, "lower_mark_eV": -7.3, "upper_mark_eV": -0.2}, "Sn 5p": {"electrons_per_atom": 1.0, "centre_eV": -2.88, "lower_mark_eV": -5.7, "upper_mark_eV": -0.2}, "H 1s": {"electrons_per_atom": 0.6, "centre_eV": -5.38, "lower_mark_eV": -8.8, "upper_mark_eV": -3.4}, "C 2p": {"electrons_per_atom": 3.4, "centre_eV": -5.18, "lower_mark_eV": -7.1, "upper_mark_eV": -2.9}, "O 2p": {"electrons_per_atom": 4.8, "centre_eV": -3.35, "lower_mark_eV": -7.0, "upper_mark_eV": -0.6}, "S 3p": {"electrons_per_atom": 2.7, "centre_eV": -4.58, "lower_mark_eV": -6.8, "upper_mark_eV": -0.8}, "F 2p": {"electrons_per_atom": 5.6, "centre_eV": -3.8, "lower_mark_eV": -5.9, "upper_mark_eV": -2.6}}, "shares_within_0.3_eV_of_the_valence_band_top_percent": {"Sn 5s": 29, "O 2p": 21, "Sn 5p": 17, "F 2p": 14, "S 3p": 8, "C 2p": 5, "H 1s": 1, "the rest": 5}, "shares_within_0.3_eV_of_the_conduction_band_bottom_percent": {"Sn 5p": 52, "S 3p": 10, "F 2p": 6, "H 1s": 5, "C 2p": 5, "O 2p": 2, "the rest": 19}, "shares_of_the_highest_filled_state_percent": {"Sn 5s": 39, "Sn 5p": 22, "F 2p": 21, "O 2p": 9, "C 2p": 3, "S 3p": 2, "the rest": 3}, "shares_of_the_lowest_empty_state_percent": {"Sn 5p": 54, "S 3p": 8, "F 2p": 6, "H 1s": 6, "C 2p": 5, "O 2p": 1, "the rest": 20}}, "structure": {"cell": {"a": 5.536, "b": 7.683, "c": 7.774, "alpha": 72.17, "beta": 72.99, "gamma": 74.97}, "sites": [["Sn", "2i", 0.1839, 0.4551, 0.1678], ["H", "2i", 0.1396, 0.7804, 0.4736], ["H", "2i", 0.1827, 0.1603, 0.8711], ["H", "2i", 0.2151, 0.9178, 0.8887], ["H", "2i", 0.2178, 0.0814, 0.6664], ["H", "2i", 0.44, 0.6581, 0.3651], ["H", "2i", 0.4288, 0.7789, 0.5347], ["C", "2i", 0.2675, 0.0489, 0.8], ["C", "2i", 0.3458, 0.7771, 0.4243], ["O", "2i", 0.2834, 0.142, 0.3364], ["S", "2i", 0.3914, 0.9815, 0.2398], ["F", "2i", 0.0672, 0.6579, 0.9136], ["F", "2i", 0.4604, 0.3488, 0.9678]], "relaxed_in": "r²SCAN+rVV10", "starting_structure": "a measured one from the Crystallography Open Database"}, "ground_state": {"method": "r²SCAN+rVV10", "program": "our DFT code", "energy_above_hull_meV_per_atom": 150, "magnetic_order": "none"}, "run_times": {"this_property": ["Our DFT code, r²SCAN+rVV10 single point with density of states (26 atoms, 80 k-points, 704-point k-mesh for the density of states): 73 s on 16 vCPUs (Intel Xeon)."]}}